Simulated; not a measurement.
{"formula": "Rb2KAlCl6", "space_group": "Fm-3m", "property": "effective masses", "method": {"name": "r²SCAN+rVV10 without spin–orbit coupling or phonons, as the bare bands' conductivity masses, averaged over each edge's carriers at 300 K", "program": "The DFT code and BoltzTraP2 26.3.1", "known_error": "In our tests against HSE06 with spin–orbit coupling, r²SCAN's mean masses were 8% off for the electrons of 12 semiconductors and 13% off for the holes of nine, which were mostly too light."}, "notes": ["The distance to the next band is the least at one k-point, among the states within 0.1 eV of the edge.", "Spin–orbit coupling splits a degenerate valence top, and in our tests on nine cubic crystals made the holes' density-of-states mass 1.8 times lighter.", "The remaining notes are on the crystal's structure and ground state.", "The gap of a halide in r²SCAN+rVV10 is typically 25 to 35% too narrow, by our tests."], "values": {"electron_mass_mₑ": 0.41, "electron_density_of_states_mass_mₑ": 0.41, "effective_density_of_conduction_states_at_300_K_per_cm3": 6.5e+18, "conduction_bottom_at": "Γ", "distance_to_the_next_conduction_band_eV": 0.59, "hole_mass_mₑ": 2.8, "hole_density_of_states_mass_mₑ": 9.8, "effective_density_of_valence_states_at_300_K_per_cm3": 7.8e+20, "valence_top_at": "Γ", "distance_to_the_next_valence_band_eV": 0.0}, "structure": {"cell": {"a": 10.422}, "sites": [["Rb", "8c", 0.25, 0.25, 0.25], ["K", "4a", 0, 0, 0], ["Al", "4b", 0.5, 0.5, 0.5], ["Cl", "24e", 0.2774, 0, 0]], "relaxed_in": "r²SCAN+rVV10", "starting_structure": "a calculated one from the Alexandria database"}, "ground_state": {"method": "r²SCAN+rVV10", "program": "dft", "energy_above_hull_meV_per_atom": 24, "magnetic_order": "none"}, "notes_on_the_results": {"notes": ["Three bands meet at the valence top, to within 5 meV."]}, "run_times": {"this_property": ["r²SCAN+rVV10 single point with band energies, 2 runs (10 atoms, 3×3×3 k-mesh): 7 s (bands at 16 k-points) and 8 s (bands at 10 k-points) on 4 vCPUs (Intel Xeon).", "r²SCAN+rVV10 single point with band energies, 4 runs (10 atoms, 3×3×3 k-mesh): from 5 s (bands at 84 k-points) to 8 s (bands at 90 k-points) on 16 vCPUs, summing to 25 s.", "BoltzTraP2, band interpolation and Boltzmann transport (10 atoms, 4 bands, 172 irreducible k-points): 9 s on 4 vCPUs (AMD EPYC).", "Together these used 8.3 vCPU-minutes."]}}